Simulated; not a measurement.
{"formula": "LiSrYSe3", "space_group": "C2/m", "property": "spin–orbit splittings at the band edges", "method": {"name": "r²SCAN with spin–orbit coupling", "program": "dft", "known_error": "In our tests on 11 semiconductors with no atom heavier than tellurium, r²SCAN's split-off energies were typically 5% under the measured ones (in Carrier and Wei, arXiv:cond-mat/0403409), while its gaps are usually too narrow, and its spin splittings have had only one test against measurement (Sakano et al., arXiv:1205.3005)."}, "notes": ["The bands, and so the gap, were made self-consistent with spin–orbit coupling, with no atom moved.", "The crystal has an inversion, which with time reversal keeps every level twofold, so no band's spins are split.", "Coordinates of k are in the reciprocal axes of the conventional cell.", "The remaining notes are on the crystal's structure and ground state.", "The gap in r²SCAN+rVV10 is typically 20 to 30% too narrow, by our tests."], "structure": {"cell": {"a": 17.644, "b": 4.109, "c": 8.617, "beta": 104.2}, "sites": [["Li", "4i", 0.0035, 0, 0.7009], ["Sr", "4i", 0.3662, 0, 0.9346], ["Y", "4i", 0.3341, 0, 0.4122], ["Se", "2a", 0, 0, 0], ["Se", "2d", 0, 0.5, 0.5], ["Se", "4i", 0.1672, 0, 0.3569], ["Se", "4i", 0.176, 0, 0.8177]], "relaxed_in": "r²SCAN+rVV10", "starting_structure": "a calculated one from the Open Quantum Materials Database"}, "values": {"r²SCAN_gap_without_the_coupling_eV": 1.71, "r²SCAN_gap_with_the_coupling_eV": 1.65, "valence_top_at": "Γ", "conduction_bottom_at": "zone-boundary point k = (1, 0, 0)", "valence_spin_splitting_meV": 0, "valence_spin_splitting_coefficient_α_eV_Å": 0, "conduction_spin_splitting_meV": 0, "conduction_spin_splitting_coefficient_α_eV_Å": 0}, "ground_state": {"method": "r²SCAN+rVV10", "program": "dft", "energy_above_hull_meV_per_atom": 13, "magnetic_order": "none"}, "notes_on_the_results": {"notes": ["Without the coupling, neither edge is a threefold level that lies clear of the other bands, so no split-off energy is given."]}, "run_times": {"this_property": ["r²SCAN single point, 2 runs (12 atoms): 10 s (36 k-points) and 32 s (135 k-points) on 4 vCPUs (Intel Xeon).", "r²SCAN single point with band energies (12 atoms, 36 k-points, bands at 65 k-points): 22 s on 16 vCPUs (Intel Xeon).", "r²SCAN single point with band energies (12 atoms, 36 k-points, bands at 10 k-points): 19 s on 4 vCPUs (Intel Xeon).", "r²SCAN+SOC single point with band energies (12 atoms, 36 k-points, with a search for the band edges over many further k-points): 28 s on 16 vCPUs (Intel Xeon).", "Together these used 17 vCPU-minutes."]}}